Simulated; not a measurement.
{"title": "Cl(g) + H* → HCl(g), at a surface Si atom that is rebonded to a step on H-covered Si(001)-2×1 with rebonded SB steps", "sort": "abstraction by a radical", "process": "epitaxy on Si from the vapour, or its doping, pretreatment or contamination", "equation": "Cl(g) + H* → HCl(g)", "surface": "H-covered Si(001)-2×1 with rebonded SB steps: a strip of the top layer, three dimers long, that repeats every eight surface spacings. The steps cross its dimer rows, and the lower terrace's first atoms are bonded to their edges. Each dangling bond bears H. The site is a surface Si atom that is rebonded to a step. In the equation, * marks a group on the surface.", "molecules": ["atomic chlorine"], "series": [{"series": "abstraction by a radical, as the face changes (reaction: Cl(g) + H* → HCl(g); crystal: Si; cover of the other sites: H)", "what_changes": "the face", "here": "(001)-2×1 with rebonded SB steps, at a surface Si atom that is rebonded to a step"}, {"series": "abstraction by a radical, as the reaction changes (crystal: Si; face: (001)-2×1 with rebonded SB steps; cover of the other sites: H; at a surface Si atom that is rebonded to a step)", "what_changes": "the reaction", "here": "Cl(g) + H* → HCl(g)"}], "method": {"slab": "The slab has 7 atomic layers, and was built at the bulk's r²SCAN+rVV10 lattice constants. Its lowest two layers are held, as is the underside's ending of H. The top's reconstruction and cover were chosen, and weren't tested against others. For this record DFT relaxed all but the 128 held atoms of the slab's 296 (Si₂₀₄H₉₂), in a periodic cell of 15.37 by 30.75 Å at 90° (4.73 nm²) that is 25 Å high.", "dft": "Plane-wave PAW DFT in our DFT code, with a cutoff of 510 eV (around which the plane waves fade out), the single k-point (0.25, 0.25), Gaussian smearing of 0.02 eV and a dipole correction. Each gas is one molecule in a box, at the same cutoff. Structures were converged on r²SCAN+rVV10's own forces, to 0.03 eV/Å unless a doubt says otherwise, by our optimiser, in which a learned potential only chooses the next point. Each energy is then a single point with a search for lower electronic states, magnetic ones included. The values in HSE06-D3(BJ), rev-vdW-DF2 and RPBE are such single points on r²SCAN+rVV10's structures, and not those methods' own minima or saddles. RPBE has no dispersion term, so can put a state that dispersion binds, as it does a large adsorbed molecule, far too high.", "search": "Paths were searched with the potential PET-MAD (PET-MAD-S 1.6, learned from r²SCAN without spin), with D3(BJ) added. From 1 choice of reacting atoms it relaxed 101 poses with the bonds half made, tried to climb from 7 of them to saddles, and drove the bonds from 10 other starts, and found 14 paths, repeats included. One of the lowest paths was then tried in DFT. A lower path, or another reaction altogether, may exist. Any barrier between the gas and the path's start wasn't searched for in DFT.", "clusters": "A value “on a cluster” is the slab's in HSE06-D3(BJ), plus the named method's less HSE06-D3(BJ)'s on H16ClSi9, which is cut from each structure around the reacting atoms, with H on its 14 cut bonds. A gas is its own cluster. Those runs are our DFT code's, all-electron and scalar-relativistic, with the functionals in x2c-TZVPPall with added diffuse functions, and with no counterpoise correction. CCSD(T) is on restricted Hartree–Fock orbitals, with a frozen core and frozen natural orbitals, in x2c-TZVPPall, and MP2 adds the step to x2c-QZVPPall with diffuse functions, without extrapolating. Whatever the cluster leaves out, such as most of a molecule's binding by dispersion, stays the hybrid's. As a test of the cut, the change from r²SCAN+rVV10 to HSE06-D3(BJ) in the reaction energy differs by 0.04 eV between cluster and slab, or 4% of that value.", "zero_point_terms": "They are harmonic, from the vibrations of 6 atoms at and around the reacting bonds, with all the others held. Each is for r²SCAN+rVV10's own states, and needn't suit a method whose value is between others. ", "warnings": "The optimiser's points go through the program's interface for dynamics, which can warn of a trajectory's energy whenever the search jumps to an unrelated structure. A real change of electronic state at a given structure shows against its single point, and is then listed as a doubt."}, "known_errors": ["This sort of step missed our check against measurements. Against 3 measured activation energies for an H atom to take hydrogen from silicon or diamond, with zero-point terms added and the lowest of our mechanisms for each, r²SCAN+rVV10 was off by 0.15 eV on average (131% of their mean size), and too low in each. Most of that error is diamond's, as silicon has almost no barrier.", "In 94 random steps of this kind, a second search with two to four times the tries found a path more than 0.1 eV lower, or one with no barrier, in 6, where barriers averaged 1.0 eV. Six slower ones hadn't ended, and neither search can find a mechanism that wasn't among its routes.", "On our structures, mostly of non-metals, VASP's single points repeated 133 of r²SCAN+rVV10's barriers to 0.008 eV on average (1% of their mean size), and 159 reaction energies to 0.012 eV (1%). A finer k-mesh moved such values by under 0.01 eV on average (under 1%), and by 0.17 eV at most.", "Energies are electronic ones, extrapolated to no smearing, with no zero-point, thermal or entropy terms and no spin–orbit coupling. They hold for this slab and coverage, and the slab's size wasn't varied for this case."], "doubts": ["Some of these results are doubtful; see the notes after them."], "reacting_bonds": {"site_and_mechanism": "the radical bonds to the H atom", "bonds_to_form": ["Cl297–H295"], "bonds_to_break": ["Si23–H295"]}, "outcome": "No barrier was found along this path. DFT followed it downhill to the reacted state. It starts 0.42 eV below the reactants apart, with the gas's nearest atom 2.9 Å from one of the surface's. The gas can also stay whole, as the adsorbed complex, and the barrier from that is unknown. The path's largest rise is from the path's end to the products apart.", "values": [{"quantity": "barrier from the path's start to its end", "definition": "No saddle was found, in r²SCAN+rVV10. The other methods didn't test that.", "eV": {"r²SCAN+rVV10": 0.0}}, {"quantity": "largest rise", "definition": "Each method's own largest rise from one state to a later one, between the reactants and the products, among the states that it calculated, but for the adsorbed complex. In r²SCAN+rVV10 it's from the path's end to the products apart.", "eV": {"r²SCAN+rVV10": 0.22, "CCSD(T) on a cluster": 0.14, "HSE06-D3(BJ)": 0.26, "rev-vdW-DF2": 0.24, "RPBE": 0.02, "ωB97M-V on a cluster": 0.15}, "agreement": "The slab's 3 methods with dispersion span 0.04 eV, or 18% of r²SCAN+rVV10's value.", "zero_point_term_to_add_eV": {"r²SCAN+rVV10": -0.01}}, {"quantity": "adsorption energy, with the surface already a radical", "definition": "The energy of the adsorbed complex less that of the reactants apart. In that state the surface already has unpaired spins, so the gas isn't merely adsorbed. Only places near the reacting sites were searched.", "eV": {"r²SCAN+rVV10": -1.89, "CCSD(T) on a cluster": null, "HSE06-D3(BJ)": -1.84, "rev-vdW-DF2": -1.94, "RPBE": -1.42, "ωB97M-V on a cluster": null}, "agreement": "The slab's 3 methods with dispersion agree on the sign, and span 0.10 eV, or 5% of r²SCAN+rVV10's value. RPBE, without dispersion, has the same sign as r²SCAN+rVV10.", "zero_point_term_to_add_eV": {"r²SCAN+rVV10": 0.02}}, {"quantity": "reaction energy", "definition": "The energy of the products apart less that of the reactants apart. It's negative where the step releases energy. The surface after was relaxed from this path's end, and may not be in its lowest form.", "eV": {"r²SCAN+rVV10": -1.1, "CCSD(T) on a cluster": -0.96, "HSE06-D3(BJ)": -1.1, "rev-vdW-DF2": -1.13, "RPBE": -1.13, "ωB97M-V on a cluster": -0.97}, "agreement": "The slab's 3 methods with dispersion agree on the sign, and span 0.03 eV, or 3% of r²SCAN+rVV10's value. RPBE, without dispersion, has the same sign as r²SCAN+rVV10.", "zero_point_term_to_add_eV": {"r²SCAN+rVV10": -0.03}}, {"quantity": "reaction energy before anything leaves", "definition": "The energy of the path's end less that of the reactants apart.", "eV": {"r²SCAN+rVV10": -1.31, "CCSD(T) on a cluster": -1.09, "HSE06-D3(BJ)": -1.36, "rev-vdW-DF2": -1.37, "RPBE": -1.16, "ωB97M-V on a cluster": -1.12}, "agreement": "The slab's 3 methods with dispersion agree on the sign, and span 0.06 eV, or 5% of r²SCAN+rVV10's value. RPBE, without dispersion, has the same sign as r²SCAN+rVV10.", "zero_point_term_to_add_eV": {"r²SCAN+rVV10": -0.02}}, {"quantity": "desorption energy of what leaves", "definition": "The energy of the products apart less that of the path's end. It includes the surface's relaxation afterwards, and no barrier to it was searched for.", "eV": {"r²SCAN+rVV10": 0.22, "CCSD(T) on a cluster": 0.14, "HSE06-D3(BJ)": 0.26, "rev-vdW-DF2": 0.24, "RPBE": 0.02, "ωB97M-V on a cluster": 0.15}, "agreement": "The slab's 3 methods with dispersion agree on the sign, and span 0.04 eV, or 18% of r²SCAN+rVV10's value.", "zero_point_term_to_add_eV": {"r²SCAN+rVV10": -0.01}}], "notes": ["DFT's first path had no barrier, and ended on the surface, before anything left, at -1.31 eV from the reactants apart in r²SCAN+rVV10. It then tried the proposed paths whose products the potential put lower. That gave a path whose saddles and end reach -0.99 eV, and whose last energy, with any further reactions, is -1.10 eV. It was less sound or not clearly better, so this record gives the first. The first's last energy is -1.10 eV.", "CCSD(T) on a cluster gave no energy for the adsorbed complex. A closed shell or a doublet on the cluster can't stand for the slab's spin.", "HSE06-D3(BJ)'s values, and those on a cluster that build on them, are less sure, since the program warned of the adsorbed complex (dispersion reference change).", "ωB97M-V on a cluster gave no energy for the adsorbed complex. A closed shell or a doublet on the cluster can't stand for the slab's spin."], "states": {"about": "All of these are r²SCAN+rVV10's, unless a key names another method. An atom's number is its place in the cell, and a bonded neighbour is any atom within about 1.3 times the sum of the covalent radii, which at a saddle can be a mere contact. Energies count from the surface before the step, with any arriving gas far away. Stiff vibrations are the harmonic ones above 1300 cm⁻¹, of the atoms around the reacting bonds alone. Bader's charges are left out where their basins were doubtful, and on a slab with covalent bonds between like atoms, where their signs can mislead. Löwdin's are on another scale, and are too positive by the electrons that their orbitals miss, as their mean shows. Atoms' moments are Hirshfeld's. A slab's gap and edges are those of the whole thin slab at its k-points, surface states and underside included, so they aren't the material's own. Those points omit Γ, so they can overstate even the slab's gap, and serve only to compare states. Where a molecule has no bound empty level, its LUMO is a state of its box. The dipole is the whole cell's, and is positive where its positive end is on top.", "in_order": [{"state": "the surface before the step", "is": "a minimum", "lengths_Å": {"Si23–H295": 1.49}, "stiff_vibrations_per_cm": [2156], "bonded_neighbours_Å": {"Si23": "H295 1.49, Si55 2.38, Si54 2.40, Si27 2.50", "H295": "Si23 1.49"}, "loewdin_charges_e": {"Si23": 0.17, "H295": -0.04, "mean of all atoms": 0.04}, "gap_eV": {"r²SCAN+rVV10": 1.42, "HSE06-D3(BJ)": 1.85}, "band_edges_from_the_vacuum_eV": {"r²SCAN+rVV10": {"highest_filled": -5.29, "lowest_empty": -3.87}, "HSE06-D3(BJ)": {"highest_filled": -5.52, "lowest_empty": -3.67}}, "dipole_e_Å": 0.47}, {"state": "the arriving gas", "is": "an atom of Cl", "bonded_neighbours_Å": {"Cl297": "none"}, "loewdin_charges_e": {"Cl297": 0.01, "mean of all atoms": 0.01}, "moments_muB": {"molecule": 1.0, "Cl297": 1.0}}, {"state": "the adsorbed complex", "is": "a minimum off the path, the lowest that was found with the gas whole, which may lie at another site", "energy_eV": -1.89, "lengths_Å": {"Cl297–Si55": 2.18, "Cl297–Si51": 3.29}, "stiff_vibrations_per_cm": [2165], "bonded_neighbours_Å": {"Si51": "Si20 2.36, Si19 2.36, Si83 2.36, Si87 2.41", "Si55": "Cl297 2.18, Si24 2.40, Si23 2.40, Si87 2.51, Si91 2.89", "Cl297": "Si55 2.18"}, "loewdin_charges_e": {"Si51": 0.04, "Si55": 0.26, "Cl297": -0.29, "mean of all atoms": 0.04}, "moments_muB": {"cell": 1.0, "Si91": 0.36, "Si55": 0.11}, "gap_eV": {"r²SCAN+rVV10": 0.72, "HSE06-D3(BJ)": 1.05}, "dipole_e_Å": 0.31, "other_bonds_since_the_reactants": "Si55–Cl297 formed"}, {"state": "the path's start", "is": "no minimum, but the point from which DFT's free relaxation began, as the potential's search placed it", "energy_eV": -0.42, "lengths_Å": {"Cl297–H295": 2.93, "Si23–H295": 1.49}}, {"state": "the path's end", "is": "a minimum", "energy_eV": -1.31, "lengths_Å": {"Cl297–H295": 1.32, "Si23–H295": 2.26}, "stiff_vibrations_per_cm": [2312], "bonded_neighbours_Å": {"Si23": "Si55 2.37, Si54 2.38, Si27 2.49", "H295": "Cl297 1.32", "Cl297": "H295 1.32"}, "loewdin_charges_e": {"Si23": 0.04, "H295": 0.2, "Cl297": -0.23, "mean of all atoms": 0.04}, "moments_muB": {"cell": 1.0, "Si23": 0.48}, "gap_eV": {"r²SCAN+rVV10": 1.13, "HSE06-D3(BJ)": 1.44}, "dipole_e_Å": 0.25}, {"state": "the surface after the step", "is": "a minimum", "bonded_neighbours_Å": {"Si23": "Si55 2.38, Si54 2.39, Si27 2.50"}, "loewdin_charges_e": {"Si23": 0.03, "mean of all atoms": 0.04}, "moments_muB": {"cell": 1.0, "Si23": 0.61}, "gap_eV": {"r²SCAN+rVV10": 1.21, "HSE06-D3(BJ)": 1.56}, "band_edges_from_the_vacuum_eV": {"r²SCAN+rVV10": {"highest_filled": -5.09, "lowest_empty": -3.88}, "HSE06-D3(BJ)": {"highest_filled": -5.27, "lowest_empty": -3.71}}, "dipole_e_Å": 0.46}, {"state": "the leaving gas", "is": "a molecule of HCl", "lengths_Å": {"Cl297–H295": 1.28}, "stiff_vibrations_per_cm": [2971], "bonded_neighbours_Å": {"H295": "Cl297 1.28", "Cl297": "H295 1.28"}, "loewdin_charges_e": {"H295": 0.28, "Cl297": -0.19, "mean of all atoms": 0.05}, "homo_lumo_gap_eV": {"r²SCAN+rVV10": 7.77, "HSE06-D3(BJ)": 8.29}}]}, "structures": {"about": "Positions in Å of the reacting groups and the atoms that hold them, with the vacuum along +z. The slab is periodic in its plane, so two bonded atoms may be printed a cell apart. The minima and saddles are r²SCAN+rVV10's.", "the path's start": "Si23 7.71 10.63 13.77; Si27 7.75 13.12 13.57; Si54 5.77 9.88 12.57; Si55 9.61 9.85 12.54; H295 7.73 10.14 15.18; Cl297 7.67 9.57 18.05", "the path's end": "Si23 7.71 10.68 13.65; Si27 7.75 13.17 13.55; Si54 5.75 9.87 12.56; Si55 9.62 9.84 12.52; H295 7.68 9.36 15.48; Cl297 7.65 8.37 16.35"}, "notes_on_the_results": {"doubts": ["In the adsorbed complex the surface's own atoms have moments of 0.9 μB in all, where they had almost none. So an electron has already passed, or a bond has opened, and any value that counts from that state isn't from the unreacted gas."]}, "run_times": ["relaxations with the learned potential PET-MAD and D3(BJ) (296 atoms): 41 s on 8 vCPUs (AMD EPYC).", "search for the step's paths with the learned potential PET-MAD and D3(BJ) (297 atoms): 2,358 s on 16 vCPUs (AMD EPYC).", "r²SCAN+rVV10 relaxation in our DFT code, with the learned potential PET-MAD choosing the steps, 2 runs (296 atoms): 129 to 157 s each on 16 vCPUs (AMD EPYC).", "a run of our DFT code that needed more memory, 28 runs (295 to 297 atoms): 107 to 2,502 s each on 16 vCPUs (AMD EPYC, AMD EPYC 9R45, Intel Xeon).", "r²SCAN+rVV10 single point in our DFT code, with a search for lower electronic states, 9 runs (295 to 297 atoms): 142 to 1,649 s each on 32 vCPUs (AMD EPYC, AMD EPYC 9755, Intel Xeon).", "r²SCAN+rVV10 relaxation of a molecule in our DFT code, with the learned potential PET-MAD choosing the steps, 3 runs (1 to 2 atoms): 12 to 79 s each on 8 vCPUs (AMD EPYC, Intel Xeon).", "r²SCAN+rVV10 single point of a molecule in our DFT code, with a search for lower electronic states, 3 runs (1 to 2 atoms): 13 to 112 s each on 8 vCPUs (AMD EPYC, Intel Xeon).", "r²SCAN+rVV10 search for saddles and their ends in our DFT code, with the learned potential PET-MAD choosing the steps, 2 runs (297 atoms): 2,610 to 5,590 s each on 32 vCPUs (AMD EPYC).", "r²SCAN+rVV10 relaxation in our DFT code, with the learned potential PET-MAD choosing the steps, 6 runs (295 to 297 atoms): 382 to 2,973 s each on 32 vCPUs (AMD EPYC, Intel Xeon).", "rev-vdW-DF2 single point of a molecule in our DFT code, with a search for lower electronic states, 3 runs (1 to 2 atoms): 17 to 89 s each on 8 vCPUs (AMD EPYC, Intel Xeon).", "RPBE single point of a molecule in our DFT code, with a search for lower electronic states, 3 runs (1 to 2 atoms): 9 to 29 s each on 8 vCPUs (AMD EPYC, Intel Xeon).", "HSE06-D3(BJ) single point of a molecule in our DFT code, with a search for lower electronic states, 3 runs (1 to 2 atoms): 18 to 28 s each on 8 vCPUs (AMD EPYC).", "rev-vdW-DF2 single point in our DFT code, with a search for lower electronic states (296 atoms): 148 s on 32 vCPUs (AMD EPYC).", "RPBE single point in our DFT code, with a search for lower electronic states, 3 runs (296 to 297 atoms): 182 to 329 s each on 16 vCPUs (AMD EPYC, AMD EPYC 9R45).", "HSE06-D3(BJ) single point in our DFT code, with a search for lower electronic states, 2 runs (296 atoms): 41 to 47 s each on one H200.", "rev-vdW-DF2 single points on 3 structures in our DFT code, with a search for lower electronic states (297 atoms): 535 s on 32 vCPUs (AMD EPYC).", "RPBE single points on 3 structures in our DFT code, with a search for lower electronic states (297 atoms): 933 s on 16 vCPUs (AMD EPYC).", "HSE06-D3(BJ) single points on 3 structures in our DFT code, with a search for lower electronic states (297 atoms): 131 s on one H100.", "r²SCAN+rVV10 force constants by finite differences in our DFT code, 8 runs (295 to 297 atoms): 898 to 3,530 s each on 32 vCPUs (AMD EPYC, AMD EPYC 9755, Intel Xeon).", "r²SCAN+rVV10 force constants by finite differences in our DFT code, 3 runs (1 to 2 atoms): 31 to 75 s each on 8 vCPUs (AMD EPYC).", "r²SCAN+rVV10 force constants by finite differences in our DFT code, 2 runs (296 atoms): 790 to 1,443 s each on 16 vCPUs (AMD EPYC).", "r²SCAN+rVV10 single point in our DFT code, with a search for lower electronic states, 4 runs (295 to 297 atoms): 570 to 972 s each on 16 vCPUs (AMD EPYC, Intel Xeon).", "rev-vdW-DF2 single point in our DFT code, with a search for lower electronic states, 2 runs (296 to 297 atoms): 239 to 752 s each on 16 vCPUs (AMD EPYC, Intel Xeon).", "rev-vdW-DF2 single points on 4 structures in our DFT code, with a search for lower electronic states (297 atoms): 1,163 s on 32 vCPUs (Intel Xeon).", "RPBE single points on 4 structures in our DFT code, with a search for lower electronic states (297 atoms): 2,557 s on 16 vCPUs (Intel Xeon).", "HSE06-D3(BJ) single points on 4 structures in our DFT code, with a search for lower electronic states (297 atoms): 4,517 s on 32 vCPUs (Intel Xeon).", "HSE06-D3(BJ) single point in our DFT code, with a search for lower electronic states (297 atoms): 1,128 s on 32 vCPUs (Intel Xeon).", "single points of a molecule or a capped cluster in HSE06-D3(BJ), ωB97M-V, r²SCAN+rVV10, in a triple-zeta basis, in our DFT code, 5 runs (1 to 26 atoms): 5 to 140 s each on 8 vCPUs (AMD EPYC, Intel Xeon).", "CCSD(T) of a molecule or a capped cluster in a triple-zeta basis, with MP2 in a quadruple-zeta one, in our DFT code, 3 runs (24 to 26 atoms): 130 to 4,218 s each on 32 vCPUs (AMD EPYC 9755, Intel Xeon).", "CCSD(T) of a molecule or a capped cluster in a triple-zeta basis, with MP2 in a quadruple-zeta one, in our DFT code, 2 runs (1 to 2 atoms): 5 to 21 s each on 8 vCPUs (AMD EPYC, Intel Xeon)."]}